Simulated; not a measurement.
{"formula": "ZnInGaTe2S2", "space_group": "P1", "property": "spin–orbit splittings at the band edges", "method": {"name": "r²SCAN with spin–orbit coupling", "program": "dft", "known_error": "In our tests on 11 semiconductors with no atom heavier than tellurium, r²SCAN's split-off energies were typically 5% under the measured ones (in Carrier and Wei, arXiv:cond-mat/0403409), while its gaps are usually too narrow, and its spin splittings have had only one test against measurement (Sakano et al., arXiv:1205.3005)."}, "notes": ["The bands, and so the gap, were made self-consistent with spin–orbit coupling, with no atom moved.", "Coordinates of k are in the reciprocal axes of the conventional cell.", "The remaining notes are on the crystal's structure and ground state.", "The gap in r²SCAN+rVV10 is typically 20 to 30% too narrow, by our tests."], "values": {"r²SCAN_gap_without_the_coupling_eV": 1.7, "r²SCAN_gap_with_the_coupling_eV": 1.64, "valence_top_at": "near k = (0.01, −0.02, 0)", "conduction_bottom_at": "near k = (0, 0, 0.01)", "valence_spin_splitting_meV": 14, "valence_spin_splitting_coefficient_α_eV_Å": 0.36, "conduction_spin_splitting_meV": 8, "conduction_spin_splitting_coefficient_α_eV_Å": 0.38}, "structure": {"cell": {"a": 5.712, "b": 5.912, "c": 6.874, "alpha": 113.44, "beta": 114.57, "gamma": 89.9}, "sites": [["Zn", "1a", 0, 0, 0], ["In", "1a", 0.5074, 0.4567, 0.0169], ["Ga", "1a", 0.7213, 0.2232, 0.5088], ["Te", "1a", 0.1101, 0.6049, 0.7201], ["Te", "1a", 0.9221, 0.8673, 0.2942], ["S", "1a", 0.3679, 0.3305, 0.2645], ["S", "1a", 0.6317, 0.0983, 0.7524]], "relaxed_in": "r²SCAN+rVV10", "starting_structure": "a calculated one from the Open Quantum Materials Database"}, "ground_state": {"method": "r²SCAN+rVV10", "program": "dft", "energy_above_hull_meV_per_atom": 61, "magnetic_order": "none"}, "notes_on_the_results": {"notes": ["Without the coupling, neither edge is a threefold level that lies clear of the other bands, so no split-off energy is given.", "Spins at the valence edge: the band's two branches lie 14 meV apart. The edge lies 0.025 Å⁻¹ from Γ, where time reversal makes them meet, and 3.3 meV higher than the band there. Near Γ they part by 2αk, with a linear coefficient α of 0.36 eV Å along [2 −3 2], 0.11 roughly along [1 −2 −3], and next to nothing at right angles to both. The spins keep mostly to one axis, roughly along [1 3 2]. Their component along it makes up 94% of their squared length, with each direction of k weighted by its splitting squared. Rashba's pattern makes up 59% of the spins' squared length, with the same weights.", "Spins at the conduction edge: the band's two branches lie 8.5 meV apart. The edge lies 0.012 Å⁻¹ from Γ, where time reversal makes them meet, and 2.0 meV lower than the band there. Near Γ they part by 2αk, with a linear coefficient α of 0.38 eV Å roughly across [3 2 1] and next to nothing along it. The spins circle round the point at right angles to k, in Rashba's pattern. Their component along any one axis makes up at most 55% of their squared length, with each direction of k weighted by its splitting squared. Rashba's pattern makes up 95% of the spins' squared length, with the same weights."]}, "run_times": {"this_property": ["r²SCAN single point, 2 runs (7 atoms): 14 s (4×4×4 k-mesh) and 32 s (240 k-points) on 4 vCPUs (AMD EPYC).", "r²SCAN single point with band energies (7 atoms, 4×4×4 k-mesh, bands at 211 k-points): 15 s on 16 vCPUs (AMD EPYC).", "r²SCAN single point with band energies, 2 runs (7 atoms, 4×4×4 k-mesh): 14 s (bands at 15 k-points) and 18 s (bands at 37 k-points) on 4 vCPUs (AMD EPYC).", "r²SCAN+SOC single point with band energies (7 atoms, 4×4×4 k-mesh, with a search for the band edges over many further k-points): 38 s on 16 vCPUs (AMD EPYC).", "Together these used 19 vCPU-minutes."]}}